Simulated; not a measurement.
{"formula": "InBrF2", "space_group": "C2/m", "property": "band gap", "method": {"name": "HSE06, without phonons or spin–orbit coupling, but for the values that name the coupling", "program": "dft"}, "notes": ["HSE06's band edges were sought on its k-mesh, at points where the ground state's bands lie at or near their edges, and where its own levels pointed to a narrower gap. So a place that symmetry doesn't fix is usually taken from those bands, and is only rough.", "Coordinates of k are in the reciprocal axes of the conventional cell."], "structure": {"cell": {"a": 5.504, "b": 11.196, "c": 5.408, "beta": 97.74}, "sites": [["In", "4g", 0, 0.1659, 0], ["Br", "4i", 0.2349, 0, 0.2799], ["F", "8j", 0.2097, 0.2998, 0.2068]], "relaxed_in": "r²SCAN+rVV10", "starting_structure": "a calculated one, made by putting other elements into a structure from the Materials Project or the Crystallography Open Database and relaxing it with the learned potential PET-OMat"}, "values": {"band_gap_eV": 4.14, "gap_type": "indirect", "valence_top_at": "near k = (0.55, 0, −0.46)", "conduction_bottom_at": "Γ", "least_direct_gap_eV": 4.37, "least_direct_gap_at": "Γ", "band_gap_with_spin_orbit_eV": 4.13}, "ground_state": {"method": "r²SCAN+rVV10", "program": "dft", "energy_above_hull_meV_per_atom": 66, "band_gap_eV": 3.33, "magnetic_order": "none"}, "notes_on_the_results": {"notes": ["The gap with spin–orbit coupling is HSE06's, less the 0.01 eV that the coupling takes from the gap in r²SCAN on this structure."], "on_the_method": {"known_error": "In our tests on ten ionic halides to which it gave 4 to 6 eV, HSE06 was 1.1 to 2.6 eV narrower than the measured band gap."}}, "run_times": {"this_property": ["HSE06 single point with band energies (8 atoms, 32 k-points, bands at 3 k-points): 7 s on 16 vCPUs (AMD EPYC).", "r²SCAN single point, 2 runs (8 atoms): 9 s (64 k-points) and 23 s (256 k-points) on 4 vCPUs (Intel Xeon).", "r²SCAN single point with band energies, 3 runs (8 atoms, 64 k-points): from 11 s (bands at 15 k-points) to 17 s (bands at 110 k-points) on 4 vCPUs (Intel Xeon), summing to 40 s.", "r²SCAN+SOC single point with band energies (8 atoms, 64 k-points, with a search for the band edges over many further k-points): 8 s on 16 vCPUs (Intel Xeon).", "Together these used 8.8 vCPU-minutes.", "Of these, the runs added for a study of the band edges with spin–orbit coupling (methods run: r²SCAN, r²SCAN+SOC) used 6.9 vCPU-minutes.", "A calculation may also rest on runs that weren't added for it."]}}